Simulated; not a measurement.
{"formula": "Ba2C2I", "space_group": "P-1", "property": "band gap", "method": {"name": "HSE06, without phonons or spin–orbit coupling, but for the values that name the coupling", "program": "dft", "known_error": "In our tests HSE06 closed several narrow gaps, of up to 0.3 eV, and an optical one of 0.75 eV. A zero can also be false where the real crystal has a lower symmetry."}, "notes": ["The calculation keeps the crystal's symmetry, so it could miss a gap that needs orbitals or charges to order, or atoms to pair."], "values": {"band_gap_eV": 0.0, "band_gap_with_spin_orbit_eV": 0.0}, "structure": {"cell": {"a": 4.649, "b": 8.065, "c": 8.449, "alpha": 79.13, "beta": 75.54, "gamma": 88.19}, "sites": [["Ba", "2i", 0.0392, 0.3482, 0.3129], ["Ba", "2i", 0.3295, 0.1203, 0.7123], ["C", "2i", 0.1235, 0.9793, 0.4546], ["C", "2i", 0.4147, 0.4405, 0.4979], ["I", "2i", 0.3017, 0.7339, 0.0067]], "relaxed_in": "r²SCAN+rVV10", "starting_structure": "a calculated one from the Open Quantum Materials Database"}, "ground_state": {"method": "r²SCAN+rVV10", "program": "dft", "energy_above_hull_meV_per_atom": 0, "band_gap_eV": 0.0, "band_gap_with_spin_orbit_eV": 0.0, "magnetic_order": "none"}, "notes_on_the_results": {"notes": ["When HSE06 is made self-consistent with spin–orbit coupling, there is still no gap."]}, "run_times": {"this_property": ["HSE06 single point with band energies (10 atoms, 72 k-points, bands at 6 k-points): 36 s on 32 vCPUs (Intel Xeon).", "r²SCAN+SOC single point with band energies (10 atoms, 108 k-points, with a search for the band edges over many further k-points): 22 s on 16 vCPUs (AMD EPYC).", "HSE06+SOC single point with band energies (10 atoms, 72 k-points, bands at 3 k-points): 4.6 min on 32 vCPUs (Intel Xeon).", "r²SCAN single point (10 atoms, 40 k-points): 16 s on 4 vCPUs (Intel Xeon).", "r²SCAN single point (10 atoms, 320 k-points): 33 s on 16 vCPUs (Intel Xeon).", "r²SCAN single point with band energies (10 atoms, 160 k-points, bands at 434 k-points): 27 s on 16 vCPUs (Intel Xeon).", "Together these used 3.2 vCPU-hours."]}}